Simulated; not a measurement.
{"formula": "MoAl3", "space_group": "C2/m", "property": "core-level shift in X-ray photoemission", "of": {"line": "Mo 3d", "reference": "molybdenum, in space group 229"}, "method": {"name": "r²SCAN without spin–orbit coupling, with a core electron lifted to the Fermi level on one atom in a supercell of 48 atoms, and the valence electrons relaxed (ΔSCF). Our own script subtracts the reference crystal's result", "program": "VASP 6.6.1", "known_error": "In our tests on 43 lines of metals it missed the measured shifts by 0.3 eV on average, and Pd's and Pt's in intermetallics were about 0.6 too high."}, "notes": ["The sites of Mo are numbered as the structure lists them, and a value without a site is the mean over its atoms.", "A positive shift is a higher binding energy than the reference's. The initial-state part is from the level's depth in the ground state, and the screening part is positive where the hole is screened less well than in the reference. Satellites, vibrations and surfaces are left out.", "The level's depth is from the crystal's own cell, and the screening part from two runs of the supercell with the same settings, with the hole and without. There the hole's atom is a species of its own, and the others may have softer PAW files.", "The reference was calculated at its measured structure.", "The remaining notes are on the crystal's structure and ground state.", "A measured crystal that otherwise matches it is reported with a distortion to a lower symmetry, which the calculated one lacks."], "caution": "The crystal's structure or ground state is in some doubt; see the notes after the results.", "values": {"binding_energy_from_the_fermi_level_eV": 227.38, "binding_energy_shift_eV": -0.52, "initial_state_part_eV": -0.72, "screening_part_eV": 0.21, "binding_energy_from_the_fermi_level_by_site_eV": {"Mo1": 227.37, "Mo2": 227.4}, "binding_energy_shift_by_site_eV": {"Mo1": -0.53, "Mo2": -0.5}, "initial_state_part_by_site_eV": {"Mo1": -0.72, "Mo2": -0.73}, "screening_part_by_site_eV": {"Mo1": 0.19, "Mo2": 0.22}, "counted_from": "the Fermi level", "reference_counted_from": "the Fermi level"}, "structure": {"cell": {"a": 16.374, "b": 3.585, "c": 8.345, "beta": 102.07}, "sites": [["Mo", "4i", 0.0734, 0, 0.1788], ["Mo", "4i", 0.3048, 0, 0.272], ["Al", "4i", 0.0655, 0, 0.6776], ["Al", "4i", 0.1875, 0, 0.9698], ["Al", "4i", 0.1889, 0, 0.4799], ["Al", "4i", 0.3124, 0, 0.7795], ["Al", "4i", 0.4343, 0, 0.5798], ["Al", "4i", 0.4401, 0, 0.0842]], "relaxed_in": "r²SCAN", "starting_structure": "a measured one from the Crystallography Open Database"}, "ground_state": {"method": "r²SCAN", "program": "our DFT code", "energy_above_hull_meV_per_atom": 0, "magnetic_order": "none"}, "notes_on_the_results": {"notes": ["The supercell has few carriers with which to screen the hole at Mo1 and Mo2, and its Fermi level rises by 0.3 eV, so the energy may be too high by up to that much.", "The remaining notes are on the crystal's structure and ground state.", "The crystal's relaxation began in space group Cm with 16 atoms in the primitive cell, and ended within 0.03 Å of the higher symmetry of space group C2/m.", "An estimate puts this formula's other structure higher. It rests on a stored DFT result in VASP's r²SCAN, shifted by a fit to the scale of our DFT code's r²SCAN. Only the shift depends on a structure that a learned potential relaxed.", "The ground state's bands, in r²SCAN, touch or overlap only slightly, and that functional can close a real gap."]}, "run_times": {"this_property": ["VASP, r²SCAN ground state with its core levels, 2 runs: 26 s (1 atom, 24×24×24 k-mesh) and 7.7 min (16 atoms, 450 k-points) on 16 vCPUs (AMD EPYC).", "VASP, r²SCAN ΔSCF core-level binding energy from a ground state and a core-hole run, 3 runs: from 4.3 min (27 atoms, 4×4×4 k-mesh) to 8.3 min (48 atoms, 36 k-points) on 16 vCPUs, summing to 20 min.", "Together these used 7.4 vCPU-hours.", "Its runs, timed or not, include those on its reference."]}}